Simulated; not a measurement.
{"series": "the O vacancy in a stack of SiO₂ on the polar faces of 4H-SiC, by its depth at interface 2, the C face, (000-1), of 4H-SiC under SiO₂", "what_changes": "its depth, and with it the local bonds and strain, and the potential of any built-in field, which in a glass is an accident of this small cell", "about": "These values are gathered from the members' own records, and the series may have further members that aren't given here. A pair of members is compared in the methods that have both. The methods disagree on it if two put it in opposite orders, each by more than any stated margin, and it's otherwise too close to tell if one is within that margin. Signs are counted likewise. A percentage is null where the mean size is within the margin. Agreement between methods doesn't show that they're right.", "quantities": [{"quantity": "the level +2/+1, in eV over the valence edge of 4H-SiC", "methods_and_checks": ["Plane-wave PAW DFT, with waves that fade out about a cutoff of 510 eV and end at 561, the one k-point (¼, ¼, ¼) and 0.01 eV of Gaussian smearing. The meta-GGA r²SCAN and the screened hybrid HSE06 each relaxed all the atoms, at a fixed lattice. Each cell is a periodic stack of 200 to 350 atoms or so, and a charge's images are corrected for in a model of layered dielectrics. Each charge has the lowest form that a search found near that site with the charge kept at the defect. Where a level lies outside the stack's gap, one of its charges is only metastable, and may lie several eV over a form that gives its carrier to the bands. A layer's band edges are calculated apart, in the same functional on a k-mesh, and lined up by the potential at its inner atoms. They are the bulk material's, and lack a thin layer's confinement, though a monolayer's are those of the lone sheet. A crystal's have r²SCAN's shift from spin–orbit coupling, which nothing else has, and a glass's lie in the tails of its bands. Against 10 measured levels of dangling bonds at Si and SiC under SiO₂, HSE06 was 0.58 eV off on average (28% of the gap). That failed our check, as it did no better between like cases than predicting no change. On Si its +1/0 levels were on average 0.31 eV too low (28%), and its 0/−1 levels 0.13 eV too high (12%). On SiC those of a C adatom over a second-layer C, which may not be the measured centre, were 2.01 eV too high (62%). On the hollow site, which was tried afterwards, its +1/0 level was 0.43 eV too low (13%), and its 0/−1 level 0.92 eV too high (28%). Against 46 measured levels of main-group defects in bulk crystals, placed in the middle of such stacks' channels, HSE06 gave a value for 43, and was 0.13 eV off on average (7% of the gap). That missed our marks, but beat predicting no change between like cases. Against 24 measured levels of transition metals placed likewise, HSE06 was 0.18 eV off on average (13% of the gap). That passed our check. Against 9 measured levels in insulators, which are less surely assigned, HSE06 gave a value for 7, and was 0.54 eV off on average (8% of the insulator's calculated gap), mostly too low. That missed our marks, but beat predicting no change between like cases. Against 36 measured valence offsets at insulators, HSE06 was 0.73 eV off on average (36% of their size), mostly too low. That missed our marks, but beat predicting no change between like cases. HSE06's isotropic hyperfine couplings were a median of 22% from 9 measured ones. That missed our marks, but beat predicting no change between like cases."], "members": [{"member": "5.3 Å into the amorphous SiO₂ from interface 2, the C face, (000-1), of 4H-SiC under SiO₂ (at O270, which was bonded to two Si)", "note": "In HSE06 these two charges are never the lowest together.", "HSE06": 1.11, "HISS": 1.43, "TASK": 0.72, "r²SCAN": 0.59}, {"member": "3.8 Å into the amorphous SiO₂ from interface 2, the C face, (000-1), of 4H-SiC under SiO₂ (at O240, which was bonded to two Si)", "note": "In HSE06 these two charges are never the lowest together.", "HSE06": 2.13, "HISS": 2.4, "TASK": 1.53, "r²SCAN": 1.55}, {"member": "2.5 Å into the amorphous SiO₂ from interface 2, the C face, (000-1), of 4H-SiC under SiO₂ (at O275, which was bonded to two Si)", "note": "In HSE06 these two charges are never the lowest together.", "HSE06": 0.94, "HISS": 1.23, "TASK": 0.53, "r²SCAN": 0.33}, {"member": "1.7 Å into the amorphous SiO₂ from interface 2, the C face, (000-1), of 4H-SiC under SiO₂ (at O262, which was bonded to two Si)", "note": "In HSE06 these two charges are never the lowest together. In HSE06's charge −1 and −2 one of the interface's own C–O bonds has broken (C3–O256), which takes up to two electrons. A level that breaks it may be the stack's own, and not the defect's.", "HSE06": 0.82, "HISS": 1.04, "TASK": 0.5, "r²SCAN": 0.34}], "agreement": {"margin": 0.05, "HISS against HSE06": {"on_each_member's_sign": {"agree": 4, "disagree": 0}, "on_each_pair's_order": {"agree": 6, "disagree": 0}, "mean_difference": 0.275, "mean_absolute_difference_as_percent_of_the_mean_size": 22.0, "mean_absolute_difference_in_changes_between_members_as_percent_of_their_mean_size": 7.8}, "TASK against HSE06": {"on_each_member's_sign": {"agree": 4, "disagree": 0}, "on_each_pair's_order": {"agree": 5, "disagree": 0, "too_close_to_tell": 1}, "mean_difference": -0.43, "mean_absolute_difference_as_percent_of_the_mean_size": 34.4, "mean_absolute_difference_in_changes_between_members_as_percent_of_their_mean_size": 21.0}, "r²SCAN against HSE06": {"on_each_member's_sign": {"agree": 4, "disagree": 0}, "on_each_pair's_order": {"agree": 5, "disagree": 0, "too_close_to_tell": 1}, "mean_difference": -0.547, "mean_absolute_difference_as_percent_of_the_mean_size": 43.8, "mean_absolute_difference_in_changes_between_members_as_percent_of_their_mean_size": 11.0}}}, {"quantity": "the level +2/0, in eV over the valence edge of 4H-SiC", "methods_and_checks": ["Plane-wave PAW DFT, with waves that fade out about a cutoff of 510 eV and end at 561, the one k-point (¼, ¼, ¼) and 0.01 eV of Gaussian smearing. The meta-GGA r²SCAN and the screened hybrid HSE06 each relaxed all the atoms, at a fixed lattice. Each cell is a periodic stack of 200 to 350 atoms or so, and a charge's images are corrected for in a model of layered dielectrics. Each charge has the lowest form that a search found near that site with the charge kept at the defect. Where a level lies outside the stack's gap, one of its charges is only metastable, and may lie several eV over a form that gives its carrier to the bands. A layer's band edges are calculated apart, in the same functional on a k-mesh, and lined up by the potential at its inner atoms. They are the bulk material's, and lack a thin layer's confinement, though a monolayer's are those of the lone sheet. A crystal's have r²SCAN's shift from spin–orbit coupling, which nothing else has, and a glass's lie in the tails of its bands. Against 10 measured levels of dangling bonds at Si and SiC under SiO₂, HSE06 was 0.58 eV off on average (28% of the gap). That failed our check, as it did no better between like cases than predicting no change. On Si its +1/0 levels were on average 0.31 eV too low (28%), and its 0/−1 levels 0.13 eV too high (12%). On SiC those of a C adatom over a second-layer C, which may not be the measured centre, were 2.01 eV too high (62%). On the hollow site, which was tried afterwards, its +1/0 level was 0.43 eV too low (13%), and its 0/−1 level 0.92 eV too high (28%). Against 46 measured levels of main-group defects in bulk crystals, placed in the middle of such stacks' channels, HSE06 gave a value for 43, and was 0.13 eV off on average (7% of the gap). That missed our marks, but beat predicting no change between like cases. Against 24 measured levels of transition metals placed likewise, HSE06 was 0.18 eV off on average (13% of the gap). That passed our check. Against 9 measured levels in insulators, which are less surely assigned, HSE06 gave a value for 7, and was 0.54 eV off on average (8% of the insulator's calculated gap), mostly too low. That missed our marks, but beat predicting no change between like cases. Against 36 measured valence offsets at insulators, HSE06 was 0.73 eV off on average (36% of their size), mostly too low. That missed our marks, but beat predicting no change between like cases. HSE06's isotropic hyperfine couplings were a median of 22% from 9 measured ones. That missed our marks, but beat predicting no change between like cases."], "members": [{"member": "5.3 Å into the amorphous SiO₂ from interface 2, the C face, (000-1), of 4H-SiC under SiO₂ (at O270, which was bonded to two Si)", "HSE06": 0.47, "HISS": 0.86, "TASK": -0.2, "r²SCAN": 0.01}, {"member": "3.8 Å into the amorphous SiO₂ from interface 2, the C face, (000-1), of 4H-SiC under SiO₂ (at O240, which was bonded to two Si)", "HSE06": 1.47, "HISS": 1.85, "TASK": 0.79, "r²SCAN": 0.94}, {"member": "2.5 Å into the amorphous SiO₂ from interface 2, the C face, (000-1), of 4H-SiC under SiO₂ (at O275, which was bonded to two Si)", "HSE06": 0.43, "HISS": 0.74, "TASK": 0.04, "r²SCAN": -0.05}, {"member": "1.7 Å into the amorphous SiO₂ from interface 2, the C face, (000-1), of 4H-SiC under SiO₂ (at O262, which was bonded to two Si)", "note": "In HSE06's charge −1 and −2 one of the interface's own C–O bonds has broken (C3–O256), which takes up to two electrons. A level that breaks it may be the stack's own, and not the defect's.", "HSE06": 0.81, "HISS": 1.11, "TASK": 0.41, "r²SCAN": 0.35}], "agreement": {"margin": 0.05, "HISS against HSE06": {"on_each_member's_sign": {"agree": 4, "disagree": 0}, "on_each_pair's_order": {"agree": 5, "disagree": 0, "too_close_to_tell": 1}, "mean_difference": 0.345, "mean_absolute_difference_as_percent_of_the_mean_size": 43.4, "mean_absolute_difference_in_changes_between_members_as_percent_of_their_mean_size": 9.8}, "TASK against HSE06": {"on_each_member's_sign": {"agree": 2, "disagree": 1, "too_close_to_tell": 1}, "on_each_pair's_order": {"agree": 5, "disagree": 0, "too_close_to_tell": 1}, "mean_difference": -0.535, "mean_absolute_difference_as_percent_of_the_mean_size": 67.3, "mean_absolute_difference_in_changes_between_members_as_percent_of_their_mean_size": 32.9}, "r²SCAN against HSE06": {"on_each_member's_sign": {"agree": 2, "disagree": 0, "too_close_to_tell": 2}, "on_each_pair's_order": {"agree": 5, "disagree": 0, "too_close_to_tell": 1}, "mean_difference": -0.483, "mean_absolute_difference_as_percent_of_the_mean_size": 60.7, "mean_absolute_difference_in_changes_between_members_as_percent_of_their_mean_size": 6.6}}}, {"quantity": "the level +1/0, in eV over the valence edge of 4H-SiC", "methods_and_checks": ["Plane-wave PAW DFT, with waves that fade out about a cutoff of 510 eV and end at 561, the one k-point (¼, ¼, ¼) and 0.01 eV of Gaussian smearing. The meta-GGA r²SCAN and the screened hybrid HSE06 each relaxed all the atoms, at a fixed lattice. Each cell is a periodic stack of 200 to 350 atoms or so, and a charge's images are corrected for in a model of layered dielectrics. Each charge has the lowest form that a search found near that site with the charge kept at the defect. Where a level lies outside the stack's gap, one of its charges is only metastable, and may lie several eV over a form that gives its carrier to the bands. A layer's band edges are calculated apart, in the same functional on a k-mesh, and lined up by the potential at its inner atoms. They are the bulk material's, and lack a thin layer's confinement, though a monolayer's are those of the lone sheet. A crystal's have r²SCAN's shift from spin–orbit coupling, which nothing else has, and a glass's lie in the tails of its bands. Against 10 measured levels of dangling bonds at Si and SiC under SiO₂, HSE06 was 0.58 eV off on average (28% of the gap). That failed our check, as it did no better between like cases than predicting no change. On Si its +1/0 levels were on average 0.31 eV too low (28%), and its 0/−1 levels 0.13 eV too high (12%). On SiC those of a C adatom over a second-layer C, which may not be the measured centre, were 2.01 eV too high (62%). On the hollow site, which was tried afterwards, its +1/0 level was 0.43 eV too low (13%), and its 0/−1 level 0.92 eV too high (28%). Against 46 measured levels of main-group defects in bulk crystals, placed in the middle of such stacks' channels, HSE06 gave a value for 43, and was 0.13 eV off on average (7% of the gap). That missed our marks, but beat predicting no change between like cases. Against 24 measured levels of transition metals placed likewise, HSE06 was 0.18 eV off on average (13% of the gap). That passed our check. Against 9 measured levels in insulators, which are less surely assigned, HSE06 gave a value for 7, and was 0.54 eV off on average (8% of the insulator's calculated gap), mostly too low. That missed our marks, but beat predicting no change between like cases. Against 36 measured valence offsets at insulators, HSE06 was 0.73 eV off on average (36% of their size), mostly too low. That missed our marks, but beat predicting no change between like cases. HSE06's isotropic hyperfine couplings were a median of 22% from 9 measured ones. That missed our marks, but beat predicting no change between like cases."], "members": [{"member": "5.3 Å into the amorphous SiO₂ from interface 2, the C face, (000-1), of 4H-SiC under SiO₂ (at O270, which was bonded to two Si)", "note": "In HSE06 these two charges are never the lowest together.", "HSE06": -0.17, "HISS": 0.28, "TASK": -1.12, "r²SCAN": -0.57}, {"member": "3.8 Å into the amorphous SiO₂ from interface 2, the C face, (000-1), of 4H-SiC under SiO₂ (at O240, which was bonded to two Si)", "note": "In HSE06 these two charges are never the lowest together.", "HSE06": 0.81, "HISS": 1.3, "TASK": 0.06, "r²SCAN": 0.34}, {"member": "2.5 Å into the amorphous SiO₂ from interface 2, the C face, (000-1), of 4H-SiC under SiO₂ (at O275, which was bonded to two Si)", "note": "In HSE06 these two charges are never the lowest together.", "HSE06": -0.07, "HISS": 0.24, "TASK": -0.46, "r²SCAN": -0.44}, {"member": "1.7 Å into the amorphous SiO₂ from interface 2, the C face, (000-1), of 4H-SiC under SiO₂ (at O262, which was bonded to two Si)", "note": "In HSE06 these two charges are never the lowest together. In HSE06's charge −1 and −2 one of the interface's own C–O bonds has broken (C3–O256), which takes up to two electrons. A level that breaks it may be the stack's own, and not the defect's.", "HSE06": 0.8, "HISS": 1.19, "TASK": 0.31, "r²SCAN": 0.36}, {"member": "0.7 Å into the amorphous SiO₂ from interface 2, the C face, (000-1), of 4H-SiC under SiO₂ (at O256, which was bonded to one C and one Si)", "note": "In HSE06's charge −2 one of the stack's own H atoms has left its bond (C2–H187), which makes another defect. Its energy and levels include that reaction.", "HSE06": -0.66, "HISS": -0.26, "TASK": -0.74, "r²SCAN": -0.93}], "agreement": {"margin": 0.05, "HISS against HSE06": {"on_each_member's_sign": {"agree": 3, "disagree": 2}, "on_each_pair's_order": {"agree": 8, "disagree": 0, "too_close_to_tell": 2}, "mean_difference": 0.408, "mean_absolute_difference_as_percent_of_the_mean_size": 81.3, "mean_absolute_difference_in_changes_between_members_as_percent_of_their_mean_size": 10.7}, "TASK against HSE06": {"on_each_member's_sign": {"agree": 5, "disagree": 0}, "on_each_pair's_order": {"agree": 8, "disagree": 1, "too_close_to_tell": 1}, "mean_difference": -0.532, "mean_absolute_difference_as_percent_of_the_mean_size": 106.0, "mean_absolute_difference_in_changes_between_members_as_percent_of_their_mean_size": 53.7}, "r²SCAN against HSE06": {"on_each_member's_sign": {"agree": 5, "disagree": 0}, "on_each_pair's_order": {"agree": 9, "disagree": 0, "too_close_to_tell": 1}, "mean_difference": -0.39, "mean_absolute_difference_as_percent_of_the_mean_size": 77.7, "mean_absolute_difference_in_changes_between_members_as_percent_of_their_mean_size": 12.0}}}, {"quantity": "the formation energy of charge +2, in eV, with atoms exchanged with their elements and the Fermi level at the valence edge of 4H-SiC", "methods_and_checks": ["Plane-wave PAW DFT, with waves that fade out about a cutoff of 510 eV and end at 561, the one k-point (¼, ¼, ¼) and 0.01 eV of Gaussian smearing. The meta-GGA r²SCAN and the screened hybrid HSE06 each relaxed all the atoms, at a fixed lattice. Each cell is a periodic stack of 200 to 350 atoms or so, and a charge's images are corrected for in a model of layered dielectrics. Each charge has the lowest form that a search found near that site with the charge kept at the defect. Where a level lies outside the stack's gap, one of its charges is only metastable, and may lie several eV over a form that gives its carrier to the bands. A layer's band edges are calculated apart, in the same functional on a k-mesh, and lined up by the potential at its inner atoms. They are the bulk material's, and lack a thin layer's confinement, though a monolayer's are those of the lone sheet. A crystal's have r²SCAN's shift from spin–orbit coupling, which nothing else has, and a glass's lie in the tails of its bands. Against 10 measured levels of dangling bonds at Si and SiC under SiO₂, HSE06 was 0.58 eV off on average (28% of the gap). That failed our check, as it did no better between like cases than predicting no change. On Si its +1/0 levels were on average 0.31 eV too low (28%), and its 0/−1 levels 0.13 eV too high (12%). On SiC those of a C adatom over a second-layer C, which may not be the measured centre, were 2.01 eV too high (62%). On the hollow site, which was tried afterwards, its +1/0 level was 0.43 eV too low (13%), and its 0/−1 level 0.92 eV too high (28%). Against 46 measured levels of main-group defects in bulk crystals, placed in the middle of such stacks' channels, HSE06 gave a value for 43, and was 0.13 eV off on average (7% of the gap). That missed our marks, but beat predicting no change between like cases. Against 24 measured levels of transition metals placed likewise, HSE06 was 0.18 eV off on average (13% of the gap). That passed our check. Against 9 measured levels in insulators, which are less surely assigned, HSE06 gave a value for 7, and was 0.54 eV off on average (8% of the insulator's calculated gap), mostly too low. That missed our marks, but beat predicting no change between like cases. Against 36 measured valence offsets at insulators, HSE06 was 0.73 eV off on average (36% of their size), mostly too low. That missed our marks, but beat predicting no change between like cases. HSE06's isotropic hyperfine couplings were a median of 22% from 9 measured ones. That missed our marks, but beat predicting no change between like cases."], "members": [{"member": "5.3 Å into the amorphous SiO₂ from interface 2, the C face, (000-1), of 4H-SiC under SiO₂ (at O270, which was bonded to two Si)", "HSE06": 4.53, "HISS": 4.21, "r²SCAN": 5.59}, {"member": "3.8 Å into the amorphous SiO₂ from interface 2, the C face, (000-1), of 4H-SiC under SiO₂ (at O240, which was bonded to two Si)", "HSE06": 3.54, "HISS": 3.31, "r²SCAN": 4.72}, {"member": "2.5 Å into the amorphous SiO₂ from interface 2, the C face, (000-1), of 4H-SiC under SiO₂ (at O275, which was bonded to two Si)", "HSE06": 5.02, "HISS": 4.92, "r²SCAN": 6.11}, {"member": "1.7 Å into the amorphous SiO₂ from interface 2, the C face, (000-1), of 4H-SiC under SiO₂ (at O262, which was bonded to two Si)", "note": "In HSE06's charge −1 and −2 one of the interface's own C–O bonds has broken (C3–O256), which takes up to two electrons. A level that breaks it may be the stack's own, and not the defect's.", "HSE06": 4.24, "HISS": 4.08, "r²SCAN": 5.3}], "agreement": {"margin": 0.05, "all methods": {"on_each_member's_sign": {"agree": 4, "disagree": 0}, "on_each_pair's_order": {"agree": 6, "disagree": 0}}, "HISS against HSE06": {"on_each_member's_sign": {"agree": 4, "disagree": 0}, "on_each_pair's_order": {"agree": 6, "disagree": 0}, "mean_difference": -0.203, "mean_absolute_difference_as_percent_of_the_mean_size": 4.7, "mean_absolute_difference_in_changes_between_members_as_percent_of_their_mean_size": 15.4}, "r²SCAN against HSE06": {"on_each_member's_sign": {"agree": 4, "disagree": 0}, "on_each_pair's_order": {"agree": 6, "disagree": 0}, "mean_difference": 1.1, "mean_absolute_difference_as_percent_of_the_mean_size": 25.3, "mean_absolute_difference_in_changes_between_members_as_percent_of_their_mean_size": 8.2}}}, {"quantity": "the formation energy of charge +1, in eV, with atoms exchanged with their elements and the Fermi level at the valence edge of 4H-SiC", "methods_and_checks": ["Plane-wave PAW DFT, with waves that fade out about a cutoff of 510 eV and end at 561, the one k-point (¼, ¼, ¼) and 0.01 eV of Gaussian smearing. The meta-GGA r²SCAN and the screened hybrid HSE06 each relaxed all the atoms, at a fixed lattice. Each cell is a periodic stack of 200 to 350 atoms or so, and a charge's images are corrected for in a model of layered dielectrics. Each charge has the lowest form that a search found near that site with the charge kept at the defect. Where a level lies outside the stack's gap, one of its charges is only metastable, and may lie several eV over a form that gives its carrier to the bands. A layer's band edges are calculated apart, in the same functional on a k-mesh, and lined up by the potential at its inner atoms. They are the bulk material's, and lack a thin layer's confinement, though a monolayer's are those of the lone sheet. A crystal's have r²SCAN's shift from spin–orbit coupling, which nothing else has, and a glass's lie in the tails of its bands. Against 10 measured levels of dangling bonds at Si and SiC under SiO₂, HSE06 was 0.58 eV off on average (28% of the gap). That failed our check, as it did no better between like cases than predicting no change. On Si its +1/0 levels were on average 0.31 eV too low (28%), and its 0/−1 levels 0.13 eV too high (12%). On SiC those of a C adatom over a second-layer C, which may not be the measured centre, were 2.01 eV too high (62%). On the hollow site, which was tried afterwards, its +1/0 level was 0.43 eV too low (13%), and its 0/−1 level 0.92 eV too high (28%). Against 46 measured levels of main-group defects in bulk crystals, placed in the middle of such stacks' channels, HSE06 gave a value for 43, and was 0.13 eV off on average (7% of the gap). That missed our marks, but beat predicting no change between like cases. Against 24 measured levels of transition metals placed likewise, HSE06 was 0.18 eV off on average (13% of the gap). That passed our check. Against 9 measured levels in insulators, which are less surely assigned, HSE06 gave a value for 7, and was 0.54 eV off on average (8% of the insulator's calculated gap), mostly too low. That missed our marks, but beat predicting no change between like cases. Against 36 measured valence offsets at insulators, HSE06 was 0.73 eV off on average (36% of their size), mostly too low. That missed our marks, but beat predicting no change between like cases. HSE06's isotropic hyperfine couplings were a median of 22% from 9 measured ones. That missed our marks, but beat predicting no change between like cases."], "members": [{"member": "5.3 Å into the amorphous SiO₂ from interface 2, the C face, (000-1), of 4H-SiC under SiO₂ (at O270, which was bonded to two Si)", "HSE06": 5.64, "HISS": 5.64, "r²SCAN": 6.18}, {"member": "3.8 Å into the amorphous SiO₂ from interface 2, the C face, (000-1), of 4H-SiC under SiO₂ (at O240, which was bonded to two Si)", "HSE06": 5.68, "HISS": 5.71, "r²SCAN": 6.27}, {"member": "2.5 Å into the amorphous SiO₂ from interface 2, the C face, (000-1), of 4H-SiC under SiO₂ (at O275, which was bonded to two Si)", "HSE06": 5.95, "HISS": 6.15, "r²SCAN": 6.44}, {"member": "1.7 Å into the amorphous SiO₂ from interface 2, the C face, (000-1), of 4H-SiC under SiO₂ (at O262, which was bonded to two Si)", "note": "In HSE06's charge −1 and −2 one of the interface's own C–O bonds has broken (C3–O256), which takes up to two electrons. A level that breaks it may be the stack's own, and not the defect's.", "HSE06": 5.06, "HISS": 5.12, "r²SCAN": 5.65}, {"member": "0.7 Å into the amorphous SiO₂ from interface 2, the C face, (000-1), of 4H-SiC under SiO₂ (at O256, which was bonded to one C and one Si)", "note": "In HSE06's charge −2 one of the stack's own H atoms has left its bond (C2–H187), which makes another defect. Its energy and levels include that reaction.", "HSE06": 3.84, "HISS": 3.74, "r²SCAN": 4.23}], "agreement": {"margin": 0.05, "all methods": {"on_each_member's_sign": {"agree": 5, "disagree": 0}, "on_each_pair's_order": {"agree": 9, "disagree": 0, "too_close_to_tell": 1}}, "HISS against HSE06": {"on_each_member's_sign": {"agree": 5, "disagree": 0}, "on_each_pair's_order": {"agree": 9, "disagree": 0, "too_close_to_tell": 1}, "mean_difference": 0.038, "mean_absolute_difference_as_percent_of_the_mean_size": 1.5, "mean_absolute_difference_in_changes_between_members_as_percent_of_their_mean_size": 13.6}, "r²SCAN against HSE06": {"on_each_member's_sign": {"agree": 5, "disagree": 0}, "on_each_pair's_order": {"agree": 9, "disagree": 0, "too_close_to_tell": 1}, "mean_difference": 0.52, "mean_absolute_difference_as_percent_of_the_mean_size": 9.9, "mean_absolute_difference_in_changes_between_members_as_percent_of_their_mean_size": 10.3}}}, {"quantity": "the formation energy of charge 0, in eV, with atoms exchanged with their elements", "methods_and_checks": ["Plane-wave PAW DFT, with waves that fade out about a cutoff of 510 eV and end at 561, the one k-point (¼, ¼, ¼) and 0.01 eV of Gaussian smearing. The meta-GGA r²SCAN and the screened hybrid HSE06 each relaxed all the atoms, at a fixed lattice. Each cell is a periodic stack of 200 to 350 atoms or so, and a charge's images are corrected for in a model of layered dielectrics. Each charge has the lowest form that a search found near that site with the charge kept at the defect. Where a level lies outside the stack's gap, one of its charges is only metastable, and may lie several eV over a form that gives its carrier to the bands. A layer's band edges are calculated apart, in the same functional on a k-mesh, and lined up by the potential at its inner atoms. They are the bulk material's, and lack a thin layer's confinement, though a monolayer's are those of the lone sheet. A crystal's have r²SCAN's shift from spin–orbit coupling, which nothing else has, and a glass's lie in the tails of its bands. Against 10 measured levels of dangling bonds at Si and SiC under SiO₂, HSE06 was 0.58 eV off on average (28% of the gap). That failed our check, as it did no better between like cases than predicting no change. On Si its +1/0 levels were on average 0.31 eV too low (28%), and its 0/−1 levels 0.13 eV too high (12%). On SiC those of a C adatom over a second-layer C, which may not be the measured centre, were 2.01 eV too high (62%). On the hollow site, which was tried afterwards, its +1/0 level was 0.43 eV too low (13%), and its 0/−1 level 0.92 eV too high (28%). Against 46 measured levels of main-group defects in bulk crystals, placed in the middle of such stacks' channels, HSE06 gave a value for 43, and was 0.13 eV off on average (7% of the gap). That missed our marks, but beat predicting no change between like cases. Against 24 measured levels of transition metals placed likewise, HSE06 was 0.18 eV off on average (13% of the gap). That passed our check. Against 9 measured levels in insulators, which are less surely assigned, HSE06 gave a value for 7, and was 0.54 eV off on average (8% of the insulator's calculated gap), mostly too low. That missed our marks, but beat predicting no change between like cases. Against 36 measured valence offsets at insulators, HSE06 was 0.73 eV off on average (36% of their size), mostly too low. That missed our marks, but beat predicting no change between like cases. HSE06's isotropic hyperfine couplings were a median of 22% from 9 measured ones. That missed our marks, but beat predicting no change between like cases."], "members": [{"member": "5.3 Å into the amorphous SiO₂ from interface 2, the C face, (000-1), of 4H-SiC under SiO₂ (at O270, which was bonded to two Si)", "HSE06": 5.47, "HISS": 5.92, "r²SCAN": 5.61}, {"member": "4.3 Å into the amorphous SiO₂ from interface 2, the C face, (000-1), of 4H-SiC under SiO₂ (at O223, which was bonded to two Si)", "HSE06": 5.71, "HISS": 6.17, "r²SCAN": 5.86}, {"member": "3.8 Å into the amorphous SiO₂ from interface 2, the C face, (000-1), of 4H-SiC under SiO₂ (at O240, which was bonded to two Si)", "HSE06": 6.48, "HISS": 7.01, "r²SCAN": 6.61}, {"member": "2.5 Å into the amorphous SiO₂ from interface 2, the C face, (000-1), of 4H-SiC under SiO₂ (at O275, which was bonded to two Si)", "HSE06": 5.88, "HISS": 6.4, "r²SCAN": 6.0}, {"member": "1.7 Å into the amorphous SiO₂ from interface 2, the C face, (000-1), of 4H-SiC under SiO₂ (at O262, which was bonded to two Si)", "note": "In HSE06's charge −1 and −2 one of the interface's own C–O bonds has broken (C3–O256), which takes up to two electrons. A level that breaks it may be the stack's own, and not the defect's.", "HSE06": 5.86, "HISS": 6.31, "r²SCAN": 6.01}, {"member": "0.7 Å into the amorphous SiO₂ from interface 2, the C face, (000-1), of 4H-SiC under SiO₂ (at O256, which was bonded to one C and one Si)", "note": "In HSE06's charge −2 one of the stack's own H atoms has left its bond (C2–H187), which makes another defect. Its energy and levels include that reaction.", "HSE06": 3.18, "HISS": 3.47, "r²SCAN": 3.3}], "agreement": {"margin": 0.05, "all methods": {"on_each_member's_sign": {"agree": 6, "disagree": 0}, "on_each_pair's_order": {"agree": 14, "disagree": 0, "too_close_to_tell": 1}}, "HISS against HSE06": {"on_each_member's_sign": {"agree": 6, "disagree": 0}, "on_each_pair's_order": {"agree": 14, "disagree": 0, "too_close_to_tell": 1}, "mean_difference": 0.45, "mean_absolute_difference_as_percent_of_the_mean_size": 8.3, "mean_absolute_difference_in_changes_between_members_as_percent_of_their_mean_size": 7.9}, "r²SCAN against HSE06": {"on_each_member's_sign": {"agree": 6, "disagree": 0}, "on_each_pair's_order": {"agree": 14, "disagree": 0, "too_close_to_tell": 1}, "mean_difference": 0.135, "mean_absolute_difference_as_percent_of_the_mean_size": 2.5, "mean_absolute_difference_in_changes_between_members_as_percent_of_their_mean_size": 1.4}}}, {"quantity": "the level 0/−1, in eV over the valence edge of 4H-SiC", "methods_and_checks": ["Plane-wave PAW DFT, with waves that fade out about a cutoff of 510 eV and end at 561, the one k-point (¼, ¼, ¼) and 0.01 eV of Gaussian smearing. The meta-GGA r²SCAN and the screened hybrid HSE06 each relaxed all the atoms, at a fixed lattice. Each cell is a periodic stack of 200 to 350 atoms or so, and a charge's images are corrected for in a model of layered dielectrics. Each charge has the lowest form that a search found near that site with the charge kept at the defect. Where a level lies outside the stack's gap, one of its charges is only metastable, and may lie several eV over a form that gives its carrier to the bands. A layer's band edges are calculated apart, in the same functional on a k-mesh, and lined up by the potential at its inner atoms. They are the bulk material's, and lack a thin layer's confinement, though a monolayer's are those of the lone sheet. A crystal's have r²SCAN's shift from spin–orbit coupling, which nothing else has, and a glass's lie in the tails of its bands. Against 10 measured levels of dangling bonds at Si and SiC under SiO₂, HSE06 was 0.58 eV off on average (28% of the gap). That failed our check, as it did no better between like cases than predicting no change. On Si its +1/0 levels were on average 0.31 eV too low (28%), and its 0/−1 levels 0.13 eV too high (12%). On SiC those of a C adatom over a second-layer C, which may not be the measured centre, were 2.01 eV too high (62%). On the hollow site, which was tried afterwards, its +1/0 level was 0.43 eV too low (13%), and its 0/−1 level 0.92 eV too high (28%). Against 46 measured levels of main-group defects in bulk crystals, placed in the middle of such stacks' channels, HSE06 gave a value for 43, and was 0.13 eV off on average (7% of the gap). That missed our marks, but beat predicting no change between like cases. Against 24 measured levels of transition metals placed likewise, HSE06 was 0.18 eV off on average (13% of the gap). That passed our check. Against 9 measured levels in insulators, which are less surely assigned, HSE06 gave a value for 7, and was 0.54 eV off on average (8% of the insulator's calculated gap), mostly too low. That missed our marks, but beat predicting no change between like cases. Against 36 measured valence offsets at insulators, HSE06 was 0.73 eV off on average (36% of their size), mostly too low. That missed our marks, but beat predicting no change between like cases. HSE06's isotropic hyperfine couplings were a median of 22% from 9 measured ones. That missed our marks, but beat predicting no change between like cases."], "members": [{"member": "2.5 Å into the amorphous SiO₂ from interface 2, the C face, (000-1), of 4H-SiC under SiO₂ (at O275, which was bonded to two Si)", "HSE06": 3.68, "HISS": 4.09, "TASK": 3.64, "r²SCAN": 3.2}, {"member": "1.7 Å into the amorphous SiO₂ from interface 2, the C face, (000-1), of 4H-SiC under SiO₂ (at O262, which was bonded to two Si)", "note": "In HSE06's charge −1 and −2 one of the interface's own C–O bonds has broken (C3–O256), which takes up to two electrons. A level that breaks it may be the stack's own, and not the defect's.", "HSE06": 2.48, "HISS": 2.68, "TASK": 1.85, "r²SCAN": 1.96}, {"member": "0.7 Å into the amorphous SiO₂ from interface 2, the C face, (000-1), of 4H-SiC under SiO₂ (at O256, which was bonded to one C and one Si)", "note": "In HSE06 these two charges are never the lowest together. In HSE06's charge −2 one of the stack's own H atoms has left its bond (C2–H187), which makes another defect. Its energy and levels include that reaction.", "HSE06": 3.97, "HISS": 4.42, "TASK": 3.55, "r²SCAN": 3.38}], "agreement": {"margin": 0.05, "HISS against HSE06": {"on_each_member's_sign": {"agree": 3, "disagree": 0}, "on_each_pair's_order": {"agree": 3, "disagree": 0}, "mean_difference": 0.353, "mean_absolute_difference_as_percent_of_the_mean_size": 10.5, "mean_absolute_difference_in_changes_between_members_as_percent_of_their_mean_size": 16.8}, "TASK against HSE06": {"on_each_member's_sign": {"agree": 3, "disagree": 0}, "on_each_pair's_order": {"agree": 2, "disagree": 1}, "mean_difference": -0.363, "mean_absolute_difference_as_percent_of_the_mean_size": 10.8, "mean_absolute_difference_in_changes_between_members_as_percent_of_their_mean_size": 39.6}, "r²SCAN against HSE06": {"on_each_member's_sign": {"agree": 3, "disagree": 0}, "on_each_pair's_order": {"agree": 3, "disagree": 0}, "mean_difference": -0.53, "mean_absolute_difference_as_percent_of_the_mean_size": 15.7, "mean_absolute_difference_in_changes_between_members_as_percent_of_their_mean_size": 7.4}}}, {"quantity": "the level −1/−2, in eV over the valence edge of 4H-SiC", "methods_and_checks": ["Plane-wave PAW DFT, with waves that fade out about a cutoff of 510 eV and end at 561, the one k-point (¼, ¼, ¼) and 0.01 eV of Gaussian smearing. The meta-GGA r²SCAN and the screened hybrid HSE06 each relaxed all the atoms, at a fixed lattice. Each cell is a periodic stack of 200 to 350 atoms or so, and a charge's images are corrected for in a model of layered dielectrics. Each charge has the lowest form that a search found near that site with the charge kept at the defect. Where a level lies outside the stack's gap, one of its charges is only metastable, and may lie several eV over a form that gives its carrier to the bands. A layer's band edges are calculated apart, in the same functional on a k-mesh, and lined up by the potential at its inner atoms. They are the bulk material's, and lack a thin layer's confinement, though a monolayer's are those of the lone sheet. A crystal's have r²SCAN's shift from spin–orbit coupling, which nothing else has, and a glass's lie in the tails of its bands. Against 10 measured levels of dangling bonds at Si and SiC under SiO₂, HSE06 was 0.58 eV off on average (28% of the gap). That failed our check, as it did no better between like cases than predicting no change. On Si its +1/0 levels were on average 0.31 eV too low (28%), and its 0/−1 levels 0.13 eV too high (12%). On SiC those of a C adatom over a second-layer C, which may not be the measured centre, were 2.01 eV too high (62%). On the hollow site, which was tried afterwards, its +1/0 level was 0.43 eV too low (13%), and its 0/−1 level 0.92 eV too high (28%). Against 46 measured levels of main-group defects in bulk crystals, placed in the middle of such stacks' channels, HSE06 gave a value for 43, and was 0.13 eV off on average (7% of the gap). That missed our marks, but beat predicting no change between like cases. Against 24 measured levels of transition metals placed likewise, HSE06 was 0.18 eV off on average (13% of the gap). That passed our check. Against 9 measured levels in insulators, which are less surely assigned, HSE06 gave a value for 7, and was 0.54 eV off on average (8% of the insulator's calculated gap), mostly too low. That missed our marks, but beat predicting no change between like cases. Against 36 measured valence offsets at insulators, HSE06 was 0.73 eV off on average (36% of their size), mostly too low. That missed our marks, but beat predicting no change between like cases. HSE06's isotropic hyperfine couplings were a median of 22% from 9 measured ones. That missed our marks, but beat predicting no change between like cases."], "members": [{"member": "2.5 Å into the amorphous SiO₂ from interface 2, the C face, (000-1), of 4H-SiC under SiO₂ (at O275, which was bonded to two Si)", "HSE06": 4.1, "HISS": 4.65, "TASK": 3.87, "r²SCAN": 3.65}, {"member": "1.7 Å into the amorphous SiO₂ from interface 2, the C face, (000-1), of 4H-SiC under SiO₂ (at O262, which was bonded to two Si)", "note": "In HSE06's charge −1 and −2 one of the interface's own C–O bonds has broken (C3–O256), which takes up to two electrons. A level that breaks it may be the stack's own, and not the defect's.", "HSE06": 3.4, "HISS": 3.88, "TASK": 3.44, "r²SCAN": 3.02}, {"member": "0.7 Å into the amorphous SiO₂ from interface 2, the C face, (000-1), of 4H-SiC under SiO₂ (at O256, which was bonded to one C and one Si)", "note": "In HSE06 these two charges are never the lowest together. In HSE06's charge −2 one of the stack's own H atoms has left its bond (C2–H187), which makes another defect. Its energy and levels include that reaction.", "HSE06": 3.26, "HISS": 3.58, "TASK": 2.63, "r²SCAN": 2.79}], "agreement": {"margin": 0.05, "HISS against HSE06": {"on_each_member's_sign": {"agree": 3, "disagree": 0}, "on_each_pair's_order": {"agree": 3, "disagree": 0}, "mean_difference": 0.45, "mean_absolute_difference_as_percent_of_the_mean_size": 12.5, "mean_absolute_difference_in_changes_between_members_as_percent_of_their_mean_size": 27.4}, "TASK against HSE06": {"on_each_member's_sign": {"agree": 3, "disagree": 0}, "on_each_pair's_order": {"agree": 3, "disagree": 0}, "mean_difference": -0.273, "mean_absolute_difference_as_percent_of_the_mean_size": 8.4, "mean_absolute_difference_in_changes_between_members_as_percent_of_their_mean_size": 79.8}, "r²SCAN against HSE06": {"on_each_member's_sign": {"agree": 3, "disagree": 0}, "on_each_pair's_order": {"agree": 3, "disagree": 0}, "mean_difference": -0.433, "mean_absolute_difference_as_percent_of_the_mean_size": 12.1, "mean_absolute_difference_in_changes_between_members_as_percent_of_their_mean_size": 10.7}}}, {"quantity": "the formation energy of charge −1, in eV, with atoms exchanged with their elements and the Fermi level at the valence edge of 4H-SiC", "methods_and_checks": ["Plane-wave PAW DFT, with waves that fade out about a cutoff of 510 eV and end at 561, the one k-point (¼, ¼, ¼) and 0.01 eV of Gaussian smearing. The meta-GGA r²SCAN and the screened hybrid HSE06 each relaxed all the atoms, at a fixed lattice. Each cell is a periodic stack of 200 to 350 atoms or so, and a charge's images are corrected for in a model of layered dielectrics. Each charge has the lowest form that a search found near that site with the charge kept at the defect. Where a level lies outside the stack's gap, one of its charges is only metastable, and may lie several eV over a form that gives its carrier to the bands. A layer's band edges are calculated apart, in the same functional on a k-mesh, and lined up by the potential at its inner atoms. They are the bulk material's, and lack a thin layer's confinement, though a monolayer's are those of the lone sheet. A crystal's have r²SCAN's shift from spin–orbit coupling, which nothing else has, and a glass's lie in the tails of its bands. Against 10 measured levels of dangling bonds at Si and SiC under SiO₂, HSE06 was 0.58 eV off on average (28% of the gap). That failed our check, as it did no better between like cases than predicting no change. On Si its +1/0 levels were on average 0.31 eV too low (28%), and its 0/−1 levels 0.13 eV too high (12%). On SiC those of a C adatom over a second-layer C, which may not be the measured centre, were 2.01 eV too high (62%). On the hollow site, which was tried afterwards, its +1/0 level was 0.43 eV too low (13%), and its 0/−1 level 0.92 eV too high (28%). Against 46 measured levels of main-group defects in bulk crystals, placed in the middle of such stacks' channels, HSE06 gave a value for 43, and was 0.13 eV off on average (7% of the gap). That missed our marks, but beat predicting no change between like cases. Against 24 measured levels of transition metals placed likewise, HSE06 was 0.18 eV off on average (13% of the gap). That passed our check. Against 9 measured levels in insulators, which are less surely assigned, HSE06 gave a value for 7, and was 0.54 eV off on average (8% of the insulator's calculated gap), mostly too low. That missed our marks, but beat predicting no change between like cases. Against 36 measured valence offsets at insulators, HSE06 was 0.73 eV off on average (36% of their size), mostly too low. That missed our marks, but beat predicting no change between like cases. HSE06's isotropic hyperfine couplings were a median of 22% from 9 measured ones. That missed our marks, but beat predicting no change between like cases."], "members": [{"member": "2.5 Å into the amorphous SiO₂ from interface 2, the C face, (000-1), of 4H-SiC under SiO₂ (at O275, which was bonded to two Si)", "HSE06": 9.56, "HISS": 10.49, "r²SCAN": 9.2}, {"member": "1.7 Å into the amorphous SiO₂ from interface 2, the C face, (000-1), of 4H-SiC under SiO₂ (at O262, which was bonded to two Si)", "note": "In HSE06's charge −1 and −2 one of the interface's own C–O bonds has broken (C3–O256), which takes up to two electrons. A level that breaks it may be the stack's own, and not the defect's.", "HSE06": 8.34, "HISS": 8.99, "r²SCAN": 7.97}, {"member": "0.7 Å into the amorphous SiO₂ from interface 2, the C face, (000-1), of 4H-SiC under SiO₂ (at O256, which was bonded to one C and one Si)", "note": "In HSE06's charge −2 one of the stack's own H atoms has left its bond (C2–H187), which makes another defect. Its energy and levels include that reaction.", "HSE06": 7.16, "HISS": 7.9, "r²SCAN": 6.68}], "agreement": {"margin": 0.05, "all methods": {"on_each_member's_sign": {"agree": 3, "disagree": 0}, "on_each_pair's_order": {"agree": 3, "disagree": 0}}, "HISS against HSE06": {"on_each_member's_sign": {"agree": 3, "disagree": 0}, "on_each_pair's_order": {"agree": 3, "disagree": 0}, "mean_difference": 0.773, "mean_absolute_difference_as_percent_of_the_mean_size": 9.3, "mean_absolute_difference_in_changes_between_members_as_percent_of_their_mean_size": 11.7}, "r²SCAN against HSE06": {"on_each_member's_sign": {"agree": 3, "disagree": 0}, "on_each_pair's_order": {"agree": 3, "disagree": 0}, "mean_difference": -0.403, "mean_absolute_difference_as_percent_of_the_mean_size": 4.8, "mean_absolute_difference_in_changes_between_members_as_percent_of_their_mean_size": 5.0}}}, {"quantity": "the formation energy of charge −2, in eV, with atoms exchanged with their elements and the Fermi level at the valence edge of 4H-SiC", "methods_and_checks": ["Plane-wave PAW DFT, with waves that fade out about a cutoff of 510 eV and end at 561, the one k-point (¼, ¼, ¼) and 0.01 eV of Gaussian smearing. The meta-GGA r²SCAN and the screened hybrid HSE06 each relaxed all the atoms, at a fixed lattice. Each cell is a periodic stack of 200 to 350 atoms or so, and a charge's images are corrected for in a model of layered dielectrics. Each charge has the lowest form that a search found near that site with the charge kept at the defect. Where a level lies outside the stack's gap, one of its charges is only metastable, and may lie several eV over a form that gives its carrier to the bands. A layer's band edges are calculated apart, in the same functional on a k-mesh, and lined up by the potential at its inner atoms. They are the bulk material's, and lack a thin layer's confinement, though a monolayer's are those of the lone sheet. A crystal's have r²SCAN's shift from spin–orbit coupling, which nothing else has, and a glass's lie in the tails of its bands. Against 10 measured levels of dangling bonds at Si and SiC under SiO₂, HSE06 was 0.58 eV off on average (28% of the gap). That failed our check, as it did no better between like cases than predicting no change. On Si its +1/0 levels were on average 0.31 eV too low (28%), and its 0/−1 levels 0.13 eV too high (12%). On SiC those of a C adatom over a second-layer C, which may not be the measured centre, were 2.01 eV too high (62%). On the hollow site, which was tried afterwards, its +1/0 level was 0.43 eV too low (13%), and its 0/−1 level 0.92 eV too high (28%). Against 46 measured levels of main-group defects in bulk crystals, placed in the middle of such stacks' channels, HSE06 gave a value for 43, and was 0.13 eV off on average (7% of the gap). That missed our marks, but beat predicting no change between like cases. Against 24 measured levels of transition metals placed likewise, HSE06 was 0.18 eV off on average (13% of the gap). That passed our check. Against 9 measured levels in insulators, which are less surely assigned, HSE06 gave a value for 7, and was 0.54 eV off on average (8% of the insulator's calculated gap), mostly too low. That missed our marks, but beat predicting no change between like cases. Against 36 measured valence offsets at insulators, HSE06 was 0.73 eV off on average (36% of their size), mostly too low. That missed our marks, but beat predicting no change between like cases. HSE06's isotropic hyperfine couplings were a median of 22% from 9 measured ones. That missed our marks, but beat predicting no change between like cases."], "members": [{"member": "2.5 Å into the amorphous SiO₂ from interface 2, the C face, (000-1), of 4H-SiC under SiO₂ (at O275, which was bonded to two Si)", "HSE06": 13.66, "HISS": 15.14, "r²SCAN": 12.86}, {"member": "1.7 Å into the amorphous SiO₂ from interface 2, the C face, (000-1), of 4H-SiC under SiO₂ (at O262, which was bonded to two Si)", "note": "In HSE06's charge −1 and −2 one of the interface's own C–O bonds has broken (C3–O256), which takes up to two electrons. A level that breaks it may be the stack's own, and not the defect's.", "HSE06": 11.73, "HISS": 12.87, "r²SCAN": 10.99}, {"member": "0.7 Å into the amorphous SiO₂ from interface 2, the C face, (000-1), of 4H-SiC under SiO₂ (at O256, which was bonded to one C and one Si)", "note": "In HSE06's charge −2 one of the stack's own H atoms has left its bond (C2–H187), which makes another defect. Its energy and levels include that reaction.", "HSE06": 10.41, "HISS": 11.48, "r²SCAN": 9.47}], "agreement": {"margin": 0.05, "all methods": {"on_each_member's_sign": {"agree": 3, "disagree": 0}, "on_each_pair's_order": {"agree": 3, "disagree": 0}}, "HISS against HSE06": {"on_each_member's_sign": {"agree": 3, "disagree": 0}, "on_each_pair's_order": {"agree": 3, "disagree": 0}, "mean_difference": 1.23, "mean_absolute_difference_as_percent_of_the_mean_size": 10.3, "mean_absolute_difference_in_changes_between_members_as_percent_of_their_mean_size": 12.6}, "r²SCAN against HSE06": {"on_each_member's_sign": {"agree": 3, "disagree": 0}, "on_each_pair's_order": {"agree": 3, "disagree": 0}, "mean_difference": -0.827, "mean_absolute_difference_as_percent_of_the_mean_size": 6.9, "mean_absolute_difference_in_changes_between_members_as_percent_of_their_mean_size": 6.2}}}]}